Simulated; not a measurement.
{"formula": "Zr2TiPd4As4", "space_group": "Pm", "property": "surface energy and work function", "of": {"face": "(0 0 1)", "terminations": ["Zr, with As at 0.49 Å and Pd at 0.94 Å beneath it as cut", "As, with Pd at 0.41 Å, Pd at 1.34 Å, As at 1.76 Å and Ti at 2.27 Å beneath it as cut"]}, "method": {"name": "r²SCAN on a slab", "program": "dft", "known_error": "In our r²SCAN tests, work functions were 0.2 eV too low on average and up to 0.7 (37 faces of 16 crystals), and five elements' mean surface energies within 21% of measurement; compounds' are untested."}, "notes": ["The surface stress is rough: in our test on one face of a metal, it went from 0.8 to 1.9 N/m with the mesh and the thickness.", "The cut breaks 11.9 Zr–Pd (2.90 to 2.97 Å), 7.9 Pd–As (2.49 to 2.50 Å) and 7.9 Zr–As (2.91 Å) bonds per nm², for the two new faces together.", "The slab's two sides differ, so its energy and stress are their means, and any pair of numbers is in the order of the terminations.", "The slab is bare and stoichiometric. A learned potential (PET-OMat) chose its cut and starting positions, from which r²SCAN relaxed it, with its middle held. A reconstruction may have been missed, and no other thickness was tried."], "values": {"mean_surface_energy_J_per_m2": 1.46, "work_function_eV": [3.65, 5.14], "mean_tensile_surface_stress_averaged_over_directions_N_per_m": 1.2, "outer_atoms_move_out_from_slab_middle_A": [{"Zr": -0.17}, {"As": 0.04}]}, "structure": {"cell": {"a": 6.513, "b": 3.885, "c": 7.672, "beta": 90.69}, "sites": [["Zr", "1a", 0, 0, 0], ["Zr", "1b", 0.0837, 0.5, 0.3805], ["Ti", "1a", 0.5043, 0, 0.8716], ["Pd", "1a", 0.3985, 0, 0.2584], ["Pd", "1a", 0.9065, 0, 0.6294], ["Pd", "1b", 0.1805, 0.5, 0.7498], ["Pd", "1b", 0.6886, 0.5, 0.1276], ["As", "1a", 0.3263, 0, 0.5758], ["As", "1a", 0.794, 0, 0.3164], ["As", "1b", 0.296, 0.5, 0.0606], ["As", "1b", 0.7615, 0.5, 0.8051]], "relaxed_in": "r²SCAN", "starting_structure": "a calculated one from the Open Quantum Materials Database", "slab": {"atoms": 22, "thickness_A": 15.3, "surface_cell": {"a": 3.88, "b": 6.51, "gamma": 90.0}}}, "ground_state": {"method": "r²SCAN", "program": "dft", "energy_above_hull_meV_per_atom": 0, "magnetic_order": "none"}, "notes_on_the_results": {"notes": ["Another cut of this face gives 1.38 J/m², as the mean of its two sides."]}, "run_times": {"this_property": ["The learned potential PET-OMat, first guess at the structure, which DFT may not use (11 atoms): 10 s on 4 vCPUs (AMD EPYC).", "The learned potential PET-OMat, screening and relaxations of candidate slabs, 3 runs (at most 112 atoms): from 50 s (1 face) to 5.2 min (14 faces) on 16 vCPUs, summing to 7.5 min.", "r²SCAN relaxation in a fixed cell, 6 runs (cell with vacuum): from 37 s (22 atoms, 60 k-points, 6 steps) to 8.7 min (66 atoms, 20 k-points, 11 steps) on 16 vCPUs, summing to 19 min.", "r²SCAN single point, 12 runs: from 31 s (22 atoms, 112 k-points, cell with vacuum) to 6.8 min (66 atoms, 42 k-points, cell with vacuum) on 16 vCPUs, summing to 20 min.", "Together these used 12 vCPU-hours.", "These runs were for 6 cuts of its faces together."]}}